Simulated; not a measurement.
{"formula": "V2Mn2Ga", "space_group": "Pm", "property": "altermagnetism and spin splitting", "method": {"name": "r²SCAN", "program": "dft", "known_error": "Its classing of a given order agreed with a second analysis for all 137 antiferromagnets in our tests, so it is as sure as the calculated order and structure."}, "notes": ["The remaining notes are on the crystal's structure and ground state.", "r²SCAN can give a metal moments that are too large, or that the real one lacks, and can choose the wrong order.", "r²SCAN's large moments on V or Mn made several metals' volumes over 5% too large in our tests."], "values": {"is_altermagnet": false, "largest_spin_moment_within_a_sphere_μB": 3.07}, "structure": {"cell": {"a": 4.966, "b": 4.248, "c": 6.61, "beta": 102.86}, "sites": [["V", "1a", 0, 0, 0], ["V", "1a", 0.179, 0, 0.3924], ["V", "1b", 0.0737, 0.5, 0.6952], ["V", "1b", 0.6867, 0.5, 0.9113], ["Mn", "1a", 0.3804, 0, 0.7884], ["Mn", "1a", 0.8024, 0, 0.5999], ["Mn", "1b", 0.285, 0.5, 0.091], ["Mn", "1b", 0.8931, 0.5, 0.3024], ["Ga", "1a", 0.5915, 0, 0.1858], ["Ga", "1b", 0.4952, 0.5, 0.5077]], "relaxed_in": "r²SCAN", "starting_structure": "a calculated one from the Alexandria database"}, "ground_state": {"method": "r²SCAN", "program": "dft", "energy_above_hull_meV_per_atom": 32, "magnetic_order": "antiferromagnetic"}, "notes_on_the_results": {"notes": ["In the calculated order, spins are opposed in all of the Mn2–V3 pairs at 2.52 Å and in all of the Mn3–V4 pairs at 2.54 Å. An element's sites are numbered as they come in the structure. The real crystal's pattern can be another.", "It isn't an altermagnet, since a translation takes one spin's atoms to the other's, which makes the two spins' bands the same at every k-point. None of the orders that were searched is one."]}}